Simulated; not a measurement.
{"formula": "RaPbCl4", "space_group": "P4/mmm", "property": "relaxed structure and formation energy", "method": {"name": "r²SCAN+rVV10", "program": "dft", "known_error": "On compounds with a large volume per atom in our tests, it missed measured formation enthalpies by 0.06 eV per atom and volumes by 1.7% on average."}, "notes": ["A learned potential took the relaxation's first steps, and DFT finished it. No distortion of lower symmetry was looked for, except any that an order of spins or orbitals brings, so the crystal may be unstable against one.", "The values with spin–orbit coupling rest on a further run, with no atom moved. All the others leave it out. In our tests on four compounds of Pb, formation energies lay 0.12 eV per atom below measured enthalpies on average without the coupling, and 0.03 below with it.", "The hull is built from a list of measured and predicted phases of these elements, in the same method. Most of those were relaxed by a learned potential and then loosely by DFT, which in a few left the potential's cell as it was.", "Without spin–orbit coupling, which lowers free atoms of Tl, Pb, Bi and Po, the cohesive energy is too high.", "The formation energy is relative to bcc Ra, fcc Pb and Cl₂ molecules.", "Our list of phases has no other structure of this formula, so none was compared.", "Nearly all the compounds of Ra from which the hull is built are copies of like elements' compounds, so a missing competing phase is likelier than usual.", "Radium has no stable isotope, so this crystal is radioactive.", "Without spin–orbit coupling, the gap in r²SCAN+rVV10 of a halide of Tl or Pb is typically about 10% too narrow.", "With spin–orbit coupling a gap in r²SCAN+rVV10 is usually too narrow, so it needn't be nearer the real one than the gap without."], "values": {"formation_energy_eV_per_atom": -2.174, "energy_above_hull_meV_per_atom": 43, "cohesive_energy_eV_per_atom": 3.84, "band_gap_eV": 3.6, "gap_is_direct": false, "least_direct_gap_eV": 3.92, "density_g_per_cm3": 5.08, "volume_Å3_per_atom": 31.32, "magnetic_order": "none", "formation_energy_with_spin_orbit_eV_per_atom": -2.116, "band_gap_with_spin_orbit_eV": 3.17, "least_direct_gap_with_spin_orbit_eV": 3.42, "dimensions_of_bonding": 3, "is_polar": false, "nearest_neighbours_Å": {"Pb–Cl": 3.06, "Ra–Cl": 3.2}, "neighbours": {"Ra": "8 Cl at 3.20 Å [RaCl₈ cube]", "Pb": "8 Cl at 3.06 Å [PbCl₈ cube]", "Cl": "2 Pb at 3.06 Å and 2 Ra at 3.20 Å"}, "lowest_mixture_of_other_formulas": [{"formula": "PbCl2", "space_group": "Pnma", "share_of_atoms": 0.5, "formation_energy_eV_per_atom": -1.464, "structure_is_from": "the Materials Project"}, {"formula": "RaCl2", "space_group": "Pnma", "share_of_atoms": 0.5, "formation_energy_eV_per_atom": -2.971, "structure_is_by_analogy": true}], "energy_above_that_mixture_meV_per_atom": 43}, "structure": {"cell": {"a": 5.081, "c": 7.281}, "sites": [["Ra", "1a", 0, 0, 0], ["Pb", "1d", 0.5, 0.5, 0.5], ["Cl", "4i", 0, 0.5, 0.2666]], "relaxed_in": "r²SCAN+rVV10", "before_relaxation": {"source": "a guess, made by putting other elements into another crystal's structure, with its cell estimated from like compounds, by learned potentials and a fit to DFT's volumes", "space_group": "P4/mmm", "cell": {"a": 5.116, "c": 7.315}, "sites": [["Ra", "1a", 0, 0, 0], ["Pb", "1d", 0.5, 0.5, 0.5], ["Cl", "4i", 0, 0.5, 0.2703]]}}, "notes_on_the_results": {"notes": ["Through its 8 Cl, Ra shares edges with 4 Ra and 8 Pb. Through its 8 Cl, Pb shares edges with 8 Ra and 4 Pb.", "The relaxed crystal is itself among the listed phases, one built by analogy with a form of BaPbCl₄.", "No moments survive from a start with parallel spins.", "The band gap is indirect, from R to Z. The least direct gap lies at Z."]}, "run_times": {"relaxation_and_ground_state": ["The learned potential PET-MAD, first guess at the structure, which DFT may not use (6 atoms): 12 s on 4 vCPUs (Intel Xeon).", "r²SCAN+rVV10 single point, 2 runs (6 atoms): 11 s (36 k-points) and 21 s (75 k-points, spin-polarised) on 4 vCPUs (Intel Xeon).", "r²SCAN+rVV10 relaxation, 2 runs (6 atoms): 17 s (192 k-points, 2 steps) and 40 s (75 k-points, 6 steps) on 4 vCPUs (Intel Xeon).", "r²SCAN+rVV10 single point with band energies, 2 runs (6 atoms, 64 k-points): 13 s (bands at 7 k-points) and 14 s (bands at 41 k-points) on 4 vCPUs (Intel Xeon).", "r²SCAN+rVV10+SOC single point with band energies (6 atoms, 36 k-points, bands at 10 k-points): 50 s on 4 vCPUs (Intel Xeon).", "r²SCAN+rVV10+SOC single point with band energies (6 atoms, 36 k-points, with a search for the band edges over many further k-points): 57 s on 16 vCPUs (Intel Xeon).", "Together these used 27 vCPU-minutes."]}}